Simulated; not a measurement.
{"material": "ZnO/Mg₀.₂₅Zn₀.₇₅O on GaN(10−10)", "family": "junctions of wurtzite nitrides and oxides", "design": {"substrate": "GaN", "face": "10-10", "first": "ZnO", "second": "Mg0.25Zn0.75O"}, "junction": "ZnO/Mg₀.₂₅Zn₀.₇₅O on GaN(10−10)", "substrate": "GaN", "face": "10-10", "method": "VASP. Each layer is strained to the substrate's lattice and relaxed in r²SCAN+rVV10. Its band edges are HSE06's, plus the shift that spin–orbit coupling gives the valence edge in r²SCAN. A superlattice of the two, relaxed in r²SCAN, lines them up. An alloy's conduction edge is the centre of its lowest unfolded valley.", "check_against_measurements": {"summary": "Against ten measured wurtzite junctions, all with GaN or ZnO as one side, changes in the barrier for holes were worse than predicting none. That comes from ScAlN on GaN, which missed a second-hand value (Jin et al., 2020, as quoted by Lonergan et al., 2026) by 0.79 eV. Our DFT code gives the same barrier within 0.01, and the cause is unchecked. Scandium was left out of these rules after that was seen. The other nine missed by 0.07 on average, where their measured barriers average only 0.11 and none is over 0.25, so they miss the bar too. Of four barriers for electrons, two came out at about half the measured value, and one at over twice it. Larger barriers are unchecked, and the gaps weren't scored.", "properties": {"barrier for electrons": {"bar": "missed, with only four measured junctions against the six needed, which were 0.18 eV off on barriers that average 0.33", "least_change_taken_as_resolved": "0.35 eV"}, "barrier for holes": {"bar": "missed, with an error in a change of 0.25 eV, or 0.09 without one junction with scandium, where predicting no change has 0.17 and the bar is half of that", "least_change_taken_as_resolved": "0.35 eV"}}, "failed": {"barrier for holes, counting one junction with scandium, which was then left out of the family": "an error in a change of 0.25 eV, against a bar of 0.09 and 0.17 for predicting no change"}}, "limits": "The atoms are at rest and the interfaces abrupt. Each layer is taken as coherent and uniform, whether or not it could be grown so. This method's gaps are mostly too small, by up to about 0.3 eV in cubic III–V compounds, 0.5 in cubic II–VI ones and 0.9 in ZnO, so it can close a narrow gap that is really open. An alloy's small cell can split its top valence bands without any strain, which lifts its valence edge. The small cell also mixes the valleys, so the conduction edge can lie 0.3 eV above the cell's lowest level, and is then uncertain by about 0.1.", "definition": "A barrier is the step in energy that a carrier meets in passing from the first layer into the second, as the mean of the superlattice's two interfaces. For electrons it is the second layer's conduction edge less the first's, and for holes the first layer's valence edge less the second's.", "barriers_eV": {"HSE06": {"electrons": 0.321, "holes": 0.236}, "HSE06 with spin–orbit coupling": {"electrons": 0.321, "holes": 0.234}}, "alignment_as_calculated": "of type I, with both carriers in the first layer, though its smaller barrier is near enough to zero for the method's error to change the type", "first_layer": {"material": "ZnO", "cell": "four atoms", "unstrained_a_by_Vegards_law_A": 3.228, "mean_strain_in_plane_percent": -1.03, "strain_along_growth_axis_percent": 1.32, "mean_tensile_stress_in_plane_GPa": -1.8, "mean_bond_lengths_A": {"Zn–O": 1.965}, "band_gap_eV": {"HSE06": 2.481, "HSE06 with spin–orbit coupling": 2.475}, "HSE06_valleys_above_conduction_edge_eV": {"Γ": [0.0], "U": [4.81, 4.86, 4.81], "M": [5.31, 5.43, 5.31], "K": [6.89]}, "r2SCAN_splitting_of_top_two_valence_bands_eV": 0.074, "structure_before_relaxing": {"cell_A": [[5.181, 0.0, 0.0], [0.0, 3.182, 0.0], [0.0, -1.591, 2.813]], "symbols": ["Zn", "O", "Zn", "O"], "positions_A": [[1.295, 0.0, 1.875], [3.238, 0.0, 1.875], [3.886, 1.591, 0.938], [0.648, 1.591, 0.938]]}, "structure_after_relaxing": {"cell_A": [[5.181, 0.0, 0.0], [0.0, 3.182, 0.0], [0.0, -1.591, 2.832]], "symbols": ["Zn", "O", "Zn", "O"], "positions_A": [[1.282, 0.001, 1.894], [3.251, -0.001, 1.909], [3.872, 1.59, 0.938], [0.661, 1.592, 0.923]]}}, "second_layer": {"material": "Mg0.25Zn0.75O", "cell": "one special quasirandom structure of 32 atoms", "unstrained_a_by_Vegards_law_A": 3.23, "mean_strain_in_plane_percent": -1.02, "strain_along_growth_axis_percent": 1.26, "mean_tensile_stress_in_plane_GPa": -1.5, "mean_bond_lengths_A": {"Mg–O": 1.955, "Zn–O": 1.969}, "band_gap_eV": {"HSE06": 3.037, "HSE06 with spin–orbit coupling": 3.029}, "HSE06_valleys_above_conduction_edge_eV": {"Γ": [0.0], "U": [4.52, 4.59, 4.55], "M": [5.1, 5.27, 5.13], "K": [6.23]}, "r2SCAN_splitting_of_top_two_valence_bands_by_strain_and_the_cells_low_symmetry_eV": 0.073, "structure_before_relaxing": {"cell_A": [[10.362, 0.0, 0.0], [0.0, 6.364, 0.0], [0.0, -3.182, 5.629]], "symbols": ["Mg", "O", "Zn", "O", "Zn", "O", "Mg", "O", "Zn", "O", "Zn", "O", "Zn", "O", "Zn", "O", "Zn", "O", "Zn", "O", "Zn", "O", "Zn", "O", "Mg", "O", "Zn", "O", "Mg", "O", "Zn", "O"], "positions_A": [[1.295, 0.0, 1.876], [3.238, 0.0, 1.876], [3.886, 1.591, 0.938], [0.648, 1.591, 0.938], [1.295, -1.591, 4.691], [3.238, -1.591, 4.691], [3.886, 0.0, 3.753], [0.648, 0.0, 3.753], [1.295, 3.182, 1.876], [3.238, 3.182, 1.876], [3.886, 4.773, 0.938], [0.648, 4.773, 0.938], [1.295, 1.591, 4.691], [3.238, 1.591, 4.691], [3.886, 3.182, 3.753], [0.648, 3.182, 3.753], [6.476, 0.0, 1.876], [8.419, 0.0, 1.876], [9.067, 1.591, 0.938], [5.829, 1.591, 0.938], [6.476, -1.591, 4.691], [8.419, -1.591, 4.691], [9.067, 0.0, 3.753], [5.829, 0.0, 3.753], [6.476, 3.182, 1.876], [8.419, 3.182, 1.876], [9.067, 4.773, 0.938], [5.829, 4.773, 0.938], [6.476, 1.591, 4.691], [8.419, 1.591, 4.691], [9.067, 3.182, 3.753], [5.829, 3.182, 3.753]]}, "structure_after_relaxing": {"cell_A": [[10.362, 0.0, 0.0], [0.0, 6.364, 0.0], [0.0, -3.182, 5.665]], "symbols": ["Mg", "O", "Zn", "O", "Zn", "O", "Mg", "O", "Zn", "O", "Zn", "O", "Zn", "O", "Zn", "O", "Zn", "O", "Zn", "O", "Zn", "O", "Zn", "O", "Mg", "O", "Zn", "O", "Mg", "O", "Zn", "O"], "positions_A": [[1.268, 0.003, 1.884], [3.229, 0.0, 1.921], [3.873, 1.57, 0.934], [0.661, 1.59, 0.929], [1.277, -1.586, 4.734], [3.254, -1.583, 4.737], [3.874, -0.006, 3.767], [0.677, 0.003, 3.747], [1.29, 3.184, 1.885], [3.268, 3.181, 1.906], [3.877, 4.794, 0.941], [0.665, 4.779, 0.928], [1.287, 1.589, 4.734], [3.266, 1.578, 4.737], [3.87, 3.183, 3.783], [0.668, 3.182, 3.755], [6.464, -0.007, 1.899], [8.447, -0.003, 1.91], [9.049, 1.601, 0.937], [5.849, 1.594, 0.93], [6.453, -1.592, 4.72], [8.433, -1.594, 4.737], [9.064, 0.002, 3.781], [5.833, 0.013, 3.764], [6.441, 3.188, 1.896], [8.406, 3.182, 1.908], [9.056, 4.76, 0.932], [5.852, 4.769, 0.92], [6.456, 1.598, 4.726], [8.418, 1.591, 4.738], [9.058, 3.176, 3.763], [5.847, 3.174, 3.754]]}}, "superlattice_before_relaxing": {"cell_A": [[10.362, 0.0, 0.0], [0.0, 6.364, 0.0], [0.0, 0.0, 22.66]], "symbols": ["Zn", "O", "Zn", "O", "Zn", "O", "Zn", "O", "Zn", "O", "Zn", "O", "Zn", "O", "Zn", "O", "Zn", "O", "Zn", "O", "Zn", "O", "Zn", "O", "Zn", "O", "Zn", "O", "Zn", "O", "Zn", "O", "Zn", "O", "Zn", "O", "Zn", "O", "Zn", "O", "Zn", "O", "Zn", "O", "Zn", "O", "Zn", "O", "Zn", "O", "Zn", "O", "Zn", "O", "Zn", "O", "Zn", "O", "Zn", "O", "Zn", "O", "Zn", "O", "Mg", "O", "Zn", "O", "Zn", "O", "Mg", "O", "Zn", "O", "Zn", "O", "Zn", "O", "Zn", "O", "Zn", "O", "Zn", "O", "Zn", "O", "Zn", "O", "Mg", "O", "Zn", "O", "Mg", "O", "Zn", "O", "Mg", "O", "Zn", "O", "Zn", "O", "Mg", "O", "Zn", "O", "Zn", "O", "Zn", "O", "Zn", "O", "Zn", "O", "Zn", "O", "Zn", "O", "Zn", "O", "Mg", "O", "Zn", "O", "Mg", "O", "Zn", "O"], "positions_A": [[1.282, 0.001, 1.894], [3.251, 6.363, 1.909], [3.872, 1.59, 0.938], [0.661, 1.592, 0.923], [1.282, 4.774, 4.727], [3.251, 4.772, 4.742], [3.872, 6.363, 3.771], [0.661, 0.001, 3.756], [1.282, 3.183, 7.559], [3.251, 3.181, 7.574], [3.872, 4.772, 6.603], [0.661, 4.774, 6.588], [1.282, 1.592, 10.392], [3.251, 1.59, 10.407], [3.872, 3.181, 9.436], [0.661, 3.183, 9.421], [1.282, 3.183, 1.894], [3.251, 3.181, 1.909], [3.872, 4.772, 0.938], [0.661, 4.774, 0.923], [1.282, 1.592, 4.727], [3.251, 1.59, 4.742], [3.872, 3.181, 3.771], [0.661, 3.183, 3.756], [1.282, 0.001, 7.559], [3.251, 6.363, 7.574], [3.872, 1.59, 6.603], [0.661, 1.592, 6.588], [1.282, 4.774, 10.392], [3.251, 4.772, 10.407], [3.872, 6.363, 9.436], [0.661, 0.001, 9.421], [6.463, 0.001, 1.894], [8.432, 6.363, 1.909], [9.054, 1.59, 0.938], [5.842, 1.592, 0.923], [6.463, 4.774, 4.727], [8.432, 4.772, 4.742], [9.054, 6.363, 3.771], [5.842, 0.001, 3.756], [6.463, 3.183, 7.559], [8.432, 3.181, 7.574], [9.054, 4.772, 6.603], [5.842, 4.774, 6.588], [6.463, 1.592, 10.392], [8.432, 1.59, 10.407], [9.054, 3.181, 9.436], [5.842, 3.183, 9.421], [6.463, 3.183, 1.894], [8.432, 3.181, 1.909], [9.054, 4.772, 0.938], [5.842, 4.774, 0.923], [6.463, 1.592, 4.727], [8.432, 1.59, 4.742], [9.054, 3.181, 3.771], [5.842, 3.183, 3.756], [6.463, 0.001, 7.559], [8.432, 6.363, 7.574], [9.054, 1.59, 6.603], [5.842, 1.592, 6.588], [6.463, 4.774, 10.392], [8.432, 4.772, 10.407], [9.054, 6.363, 9.436], [5.842, 0.001, 9.421], [1.268, 0.003, 13.214], [3.229, 0.0, 13.251], [3.873, 1.57, 12.264], [0.661, 1.59, 12.259], [1.277, 4.778, 16.064], [3.254, 4.781, 16.067], [3.874, 6.358, 15.097], [0.677, 0.003, 15.077], [1.29, 3.184, 13.215], [3.268, 3.181, 13.236], [3.877, 4.794, 12.271], [0.665, 4.779, 12.258], [1.287, 1.589, 16.064], [3.266, 1.578, 16.067], [3.87, 3.183, 15.113], [0.668, 3.182, 15.085], [6.464, 6.357, 13.229], [8.447, 6.361, 13.24], [9.049, 1.601, 12.267], [5.849, 1.594, 12.26], [6.453, 4.772, 16.05], [8.433, 4.77, 16.067], [9.064, 0.002, 15.111], [5.833, 0.013, 15.094], [6.441, 3.188, 13.226], [8.406, 3.182, 13.238], [9.056, 4.76, 12.262], [5.852, 4.769, 12.25], [6.456, 1.598, 16.056], [8.418, 1.591, 16.068], [9.058, 3.176, 15.093], [5.847, 3.174, 15.084], [1.268, 3.185, 18.879], [3.229, 3.182, 18.916], [3.873, 4.752, 17.929], [0.661, 4.772, 17.924], [1.277, 1.596, 21.729], [3.254, 1.599, 21.732], [3.874, 3.176, 20.762], [0.677, 3.185, 20.742], [1.29, 0.002, 18.88], [3.268, 6.363, 18.901], [3.877, 1.612, 17.936], [0.665, 1.597, 17.923], [1.287, 4.771, 21.729], [3.266, 4.76, 21.732], [3.87, 0.001, 20.778], [0.668, 6.364, 20.75], [6.464, 3.175, 18.894], [8.447, 3.179, 18.905], [9.049, 4.783, 17.932], [5.849, 4.776, 17.925], [6.453, 1.59, 21.715], [8.433, 1.588, 21.732], [9.064, 3.184, 20.776], [5.833, 3.195, 20.759], [6.441, 0.006, 18.891], [8.406, 6.364, 18.903], [9.056, 1.578, 17.927], [5.852, 1.587, 17.915], [6.456, 4.78, 21.721], [8.418, 4.773, 21.733], [9.058, 6.358, 20.758], [5.847, 6.356, 20.749]]}, "superlattice_after_relaxing": {"cell_A": [[10.362, 0.0, 0.0], [0.0, 6.364, 0.0], [0.0, 0.0, 22.66]], "symbols": ["Zn", "O", "Zn", "O", "Zn", "O", "Zn", "O", "Zn", "O", "Zn", "O", "Zn", "O", "Zn", "O", "Zn", "O", "Zn", "O", "Zn", "O", "Zn", "O", "Zn", "O", "Zn", "O", "Zn", "O", "Zn", "O", "Zn", "O", "Zn", "O", "Zn", "O", "Zn", "O", "Zn", "O", "Zn", "O", "Zn", "O", "Zn", "O", "Zn", "O", "Zn", "O", "Zn", "O", "Zn", "O", "Zn", "O", "Zn", "O", "Zn", "O", "Zn", "O", "Mg", "O", "Zn", "O", "Zn", "O", "Mg", "O", "Zn", "O", "Zn", "O", "Zn", "O", "Zn", "O", "Zn", "O", "Zn", "O", "Zn", "O", "Zn", "O", "Mg", "O", "Zn", "O", "Mg", "O", "Zn", "O", "Mg", "O", "Zn", "O", "Zn", "O", "Mg", "O", "Zn", "O", "Zn", "O", "Zn", "O", "Zn", "O", "Zn", "O", "Zn", "O", "Zn", "O", "Zn", "O", "Mg", "O", "Zn", "O", "Mg", "O", "Zn", "O"], "positions_A": [[1.28, -0.001, 1.904], [3.25, 6.361, 1.899], [3.872, 1.584, 0.923], [0.658, 1.589, 0.93], [1.28, 4.773, 4.738], [3.251, 4.771, 4.732], [3.871, 6.363, 3.76], [0.66, -0.0, 3.765], [1.28, 3.183, 7.571], [3.251, 3.182, 7.569], [3.87, 4.772, 6.594], [0.66, 4.774, 6.599], [1.276, 1.599, 10.408], [3.25, 1.592, 10.404], [3.871, 3.184, 9.432], [0.657, 3.184, 9.431], [1.28, 3.18, 1.903], [3.251, 3.177, 1.897], [3.876, 4.771, 0.93], [0.663, 4.772, 0.927], [1.279, 1.591, 4.738], [3.25, 1.59, 4.733], [3.871, 3.18, 3.759], [0.66, 3.182, 3.764], [1.278, 0.001, 7.573], [3.249, 6.364, 7.565], [3.87, 1.591, 6.594], [0.66, 1.592, 6.599], [1.276, 4.771, 10.407], [3.249, 4.776, 10.403], [3.868, 6.366, 9.426], [0.66, 0.003, 9.436], [6.457, -0.006, 1.9], [8.431, 6.36, 1.895], [9.047, 1.587, 0.922], [5.847, 1.589, 0.92], [6.46, 4.773, 4.737], [8.431, 4.772, 4.732], [9.05, 6.362, 3.757], [5.842, 0.0, 3.764], [6.459, 3.184, 7.575], [8.43, 3.182, 7.565], [9.051, 4.773, 6.593], [5.841, 4.774, 6.599], [6.457, 1.59, 10.413], [8.43, 1.594, 10.403], [9.047, 3.184, 9.427], [5.842, 3.185, 9.439], [6.457, 3.184, 1.901], [8.431, 3.181, 1.894], [9.054, 4.771, 0.918], [5.849, 4.77, 0.917], [6.461, 1.591, 4.737], [8.432, 1.59, 4.731], [9.05, 3.181, 3.757], [5.841, 3.181, 3.764], [6.461, 0.002, 7.572], [8.432, 6.364, 7.568], [9.051, 1.591, 6.593], [5.841, 1.593, 6.599], [6.457, 4.783, 10.41], [8.431, 4.775, 10.404], [9.05, 6.366, 9.43], [5.838, 0.004, 9.432], [1.272, 0.004, 13.22], [3.228, 0.002, 13.25], [3.876, 1.574, 12.265], [0.665, 1.589, 12.271], [1.279, 4.779, 16.071], [3.257, 4.783, 16.062], [3.87, 6.356, 15.092], [0.681, 0.003, 15.079], [1.291, 3.186, 13.225], [3.27, 3.185, 13.234], [3.872, 4.796, 12.264], [0.666, 4.782, 12.271], [1.29, 1.588, 16.069], [3.27, 1.575, 16.06], [3.875, 3.185, 15.11], [0.669, 3.181, 15.093], [6.466, 6.368, 13.244], [8.447, 6.368, 13.237], [9.055, 1.608, 12.264], [5.849, 1.602, 12.278], [6.452, 4.774, 16.054], [8.433, 4.775, 16.06], [9.067, 0.009, 15.106], [5.826, 0.02, 15.105], [6.447, 3.193, 13.229], [8.405, 3.185, 13.237], [9.056, 4.762, 12.265], [5.845, 4.777, 12.274], [6.454, 1.602, 16.064], [8.412, 1.593, 16.064], [9.057, 3.177, 15.09], [5.854, 3.174, 15.085], [1.272, 3.181, 18.881], [3.228, 3.179, 18.908], [3.877, 4.749, 17.923], [0.665, 4.767, 17.931], [1.283, 1.588, 21.732], [3.258, 1.597, 21.72], [3.869, 3.17, 20.749], [0.686, 3.181, 20.742], [1.295, -0.0, 18.883], [3.274, 6.361, 18.895], [3.881, 1.61, 17.928], [0.669, 1.597, 17.928], [1.294, 4.771, 21.731], [3.272, 4.752, 21.721], [3.877, -0.003, 20.773], [0.669, 6.36, 20.75], [6.466, 3.173, 18.898], [8.449, 3.18, 18.896], [9.052, 4.785, 17.923], [5.854, 4.778, 17.931], [6.455, 1.589, 21.704], [8.434, 1.588, 21.718], [9.072, 3.186, 20.765], [5.825, 3.195, 20.758], [6.444, 0.005, 18.895], [8.405, 6.364, 18.894], [9.058, 1.577, 17.919], [5.857, 1.583, 17.919], [6.459, 4.768, 21.725], [8.415, 4.771, 21.722], [9.058, 6.355, 20.748], [5.855, 6.344, 20.751]]}, "run_times": ["r²SCAN+rVV10 relaxation of a strained layer in VASP, 2 runs (4 to 32 atoms): 139 to 1,866 s each on 16 vCPUs (AMD EPYC, Intel Xeon).", "r²SCAN and HSE06 levels of a strained layer in VASP, 2 runs (4 to 32 atoms): 332 to 2,893 s each on 16 vCPUs (AMD EPYC, Intel Xeon).", "r²SCAN levels of a strained layer, without and with spin–orbit coupling, in VASP, 2 runs (4 to 32 atoms): 54 to 782 s each on 16 vCPUs (AMD EPYC, Intel Xeon).", "r²SCAN relaxation of the superlattice in VASP (128 atoms): 7,689 s on 60 vCPUs (AMD EPYC)."]}